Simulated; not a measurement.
{"formula": "Ni4Cu3Ge", "space_group": "Pmma", "property": "electric field gradients and quadrupole couplings", "method": {"name": "r²SCAN", "program": "our DFT code", "known_error": "In our tests on 74 crystals, 83 quadrupole couplings of various elements lay typically 10% from the measured ones, and within 25% four times in five, though small ones can be far off."}, "notes": ["The gradients are for atoms at rest. Vzz is the tensor's principal value of largest size. A coupling is the size of eQVzz/h, for the isotope's tabulated quadrupole moment Q (Stone, IAEA, INDC(NDS)-0833, 2021). A site's number counts its element's sites in the structure's order."], "caution": "Some of these results are doubtful; see the notes after them.", "structure": {"cell": {"a": 8.145, "b": 5.23, "c": 4.169}, "sites": [["Ni", "4g", 0, 0.2512, 0], ["Ni", "4k", 0.25, 0.252, 0.391], ["Cu", "2c", 0, 0, 0.5], ["Cu", "2e", 0.25, 0, 0.8938], ["Cu", "2f", 0.25, 0.5, 0.8981], ["Ge", "2d", 0, 0.5, 0.5]], "relaxed_in": "r²SCAN", "starting_structure": "a calculated one from the Alexandria database"}, "values": {"sites": {"Ni1": {"Vzz_1e21_V_per_m2": 3.06, "asymmetry": 0.26, "isotope": "61Ni", "quadrupole_coupling_size_MHz": 12.0, "highest_NQR_line_MHz": 6.06}, "Ni2": {"Vzz_1e21_V_per_m2": 1.74, "asymmetry": 0.41, "isotope": "61Ni", "quadrupole_coupling_size_MHz": 6.8, "highest_NQR_line_MHz": 3.5}, "Cu1": {"Vzz_1e21_V_per_m2": 2.66, "asymmetry": 0.23, "Vzz_axis": "along b (towards a neighbouring Ge)", "isotope": "63Cu", "quadrupole_coupling_size_MHz": 14.2, "highest_NQR_line_MHz": 7.14}, "Cu2": {"Vzz_1e21_V_per_m2": -0.56, "asymmetry": 0.11, "Vzz_axis": "along b (towards a neighbouring Cu)", "isotope": "63Cu", "quadrupole_coupling_size_MHz": 3.0, "highest_NQR_line_MHz": 1.5}, "Cu3": {"Vzz_1e21_V_per_m2": -1.64, "asymmetry": 0.34, "Vzz_axis": "along b (towards a neighbouring Cu)", "isotope": "63Cu", "quadrupole_coupling_size_MHz": 8.7, "highest_NQR_line_MHz": 4.43}, "Ge": {"Vzz_1e21_V_per_m2": -3.13, "asymmetry": 0.18, "isotope": "73Ge", "quadrupole_coupling_size_MHz": 14.8, "highest_NQR_line_MHz": 2.47}}}, "ground_state": {"method": "r²SCAN", "program": "our DFT code", "energy_above_hull_meV_per_atom": 54, "magnetic_order": "none"}, "notes_on_the_results": {"notes": ["At Cu2, a coarser mesh of k-points changes the gradient by 7%.", "By Löwdin's projections, Cu1's d orbitals hold 9.73 electrons, and dxy + dx²−y² − (dxz + dyz)/2 − dz² is +0.03, with z along the axis of Vzz; Cu2's d orbitals hold 9.76 electrons, and dxy + dx²−y² − (dxz + dyz)/2 − dz² is −0.02, with z along the axis of Vzz; Cu3's d orbitals hold 9.74 electrons, and dxy + dx²−y² − (dxz + dyz)/2 − dz² is −0.03, with z along the axis of Vzz. These counts move charge from anions to cations, so they compare only between sites with like neighbours, and to about 0.03 electron. A positive imbalance makes Vzz more positive, but uneven p orbitals, which aren't counted, often outweigh it.", "The gradient at Ni1 and Ni2 is less sure than the known error says. In our repeats of gradients over 0.3 × 10²¹ V/m² that passed our other checks, our DFT code's and VASP's sizes differed by over a quarter at 17 of 48 sites of Ni and 12 of 44 of Ir, against 4% of all others.", "At Ni1, Ni2 and Ge, a coarser mesh of k-points may change the gradient by up to a quarter, or by 0.04 × 10²¹ V/m² where it is small."]}, "run_times": {"this_property": ["Our DFT code, r²SCAN single point with electric field gradients, 2 runs (16 atoms): 21 s (500 k-points) and 46 s (1,056 k-points) on 16 vCPUs (Intel Xeon).", "Our DFT code, r²SCAN single point (16 atoms, 500 k-points): 35 s on 16 vCPUs (Intel Xeon).", "Together these used 27 vCPU-minutes."]}}